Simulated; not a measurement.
{"formula": "Ba3Gd4O9", "space_group": "R3", "property": "orbital make-up of the electronic states", "method": {"name": "r²SCAN, with Löwdin's projections of the states", "program": "our DFT code", "known_error": "In our tests on 61 crystals, our DFT code and VASP agreed within 0.05 eV on a centre and 1 point on a share nine times in ten, but another choice of orbitals often changes a share by 10 to 60% of itself, and typically moves a centre by 0.1 eV, or by 0.3 for an early metal's d and 0.7 for a metal's p."}, "notes": ["Our DFT code projects the states on free atoms' orbitals, made orthogonal by Löwdin's method, and our own script averages over energy, so counts and shares are approximate.", "A shell's centre is the mean energy of the middle 80% of its filled states, over all its element's atoms, and its marks are the means around their 10% and 90% points. Its count includes its share of the bonds, so a formally empty shell has one too.", "What a shell has below the lowest energy that is counted, as in the 2s bands of N, O and F, is left out, so its count can be short.", "r²SCAN puts Gd's filled 4f states about 3 eV too high, and its empty ones too low.", "Energies are from the valence-band top, and states are counted down to −12 eV, or −17 for Ba 5p. A shell may have gaps between its marks, so its centre is a mean and needn't be a level. Weight in a distant band can pull a mark far out, and the centre too.", "The shares of the highest filled and the lowest empty state are means over any states that are degenerate with them. Those within 0.3 eV can differ, since a flatter band nearby can outweigh that state.", "The rest of the states lies in shells that aren't named, such as most elements' outer s, or in no orbital, as between the atoms. At the lowest empty state it is so large that the named shells are a poor description. Most metals' empty p shells aren't projected on, so their neighbours' counts and shares take in part of that weight.", "The empty d shell of Ba is projected on for the shares, and not for the counts.", "The d shells of Ba and Gd are wide enough to take in part of the neighbours' states, so their weight in the filled states can be too high.", "These states are calculated without spin–orbit coupling, which would split Ba 5p and Gd 4f.", "The remaining notes are on the crystal's structure and ground state.", "The gap in r²SCAN is typically 20 to 30% too narrow, by our tests.", "r²SCAN can choose the wrong magnetic order, or give one to a crystal that really has none."], "caution": "The crystal's structure or ground state is in some doubt; see the notes after the results.", "structure": {"cell": {"a": 6.165, "c": 25.827}, "sites": [["Ba", "3a", 0, 0, 0], ["Ba", "3a", 0, 0, 0.1676], ["Ba", "3a", 0, 0, 0.5785], ["Gd", "3a", 0, 0, 0.3024], ["Gd", "3a", 0, 0, 0.4282], ["Gd", "3a", 0, 0, 0.7397], ["Gd", "3a", 0, 0, 0.8661], ["O", "9b", 0.0151, 0.4304, 0.0289], ["O", "9b", 0.0939, 0.759, 0.9174], ["O", "9b", 0.1023, 0.3449, 0.4747]], "relaxed_in": "r²SCAN", "starting_structure": "a calculated one from the Open Quantum Materials Database"}, "values": {"filled_shells": {"Ba 5p": {"electrons_per_atom": 5.9, "centre_eV": -11.09, "lower_mark_eV": -11.4, "upper_mark_eV": -10.6}, "Gd 5d": {"electrons_per_atom": 1.3, "centre_eV": -1.95, "lower_mark_eV": -3.5, "upper_mark_eV": -0.9}, "Gd 4f": {"electrons_per_atom": 7.1, "centre_eV": -1.92, "lower_mark_eV": -2.4, "upper_mark_eV": -1.0}, "O 2p": {"electrons_per_atom": 5.0, "centre_eV": -1.37, "lower_mark_eV": -2.5, "upper_mark_eV": -0.3}}, "shares_within_0.3_eV_of_the_valence_band_top_percent": {"O 2p": 77, "Gd 4f": 16, "Gd 5d": 2, "Ba 5d": 1, "the rest": 4}, "shares_within_0.3_eV_of_the_conduction_band_bottom_percent": {"Ba 5d": 36, "Gd 5d": 18, "O 2p": 8, "Gd 4f": 8, "the rest": 31}, "shares_of_the_highest_filled_state_percent": {"O 2p": 81, "Gd 4f": 14, "Gd 5d": 1, "the rest": 3}, "shares_of_the_lowest_empty_state_percent": {"Ba 5d": 14, "Gd 4f": 10, "Gd 5d": 8, "O 2p": 5, "the rest": 63}}, "ground_state": {"method": "r²SCAN", "program": "our DFT code", "energy_above_hull_meV_per_atom": 33, "magnetic_order": "ferrimagnetic", "kind_of_order_is_decided_in_this_method": false}, "notes_on_the_results": {"notes": ["The highest energy at which Ba 5p holds most of the states is −10.82 eV, and the next band begins 7.90 eV above that.", "The remaining notes are on the crystal's structure and ground state.", "The magnetic order is undecided, since the lowest states are too close to rank with confidence. Its opposed Gd moments are equal, as in an antiferromagnet, and it counts as ferrimagnetic only because no symmetry relates their sites."]}, "run_times": {"this_property": ["Our DFT code, r²SCAN single point with density of states, 2 runs (16 atoms, 5×5×5 k-mesh, 11×11×11 k-mesh for the density of states, spin-polarised): 2.0 to 2.5 min each on 16 vCPUs (AMD EPYC).", "Of these, the runs added for the analysis of the shells used 39 vCPU-minutes.", "Of these, the runs added for the analysis of the band edges used 32 vCPU-minutes."]}}